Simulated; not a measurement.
{"formula": "InN", "space_group": "F-43m", "property": "pair of antisites", "of": {"defect": "In and N on each other's sites", "charge": 0}, "method": {"name": "r²SCAN supercell, relaxed in a fixed cell", "program": "dft", "known_error": "It wasn't checked against measurement; in our tests larger cells changed it by up to 0.52 eV, and may change it by more where the two atoms aren't neighbours or leave their sites."}, "caution": "The crystal's structure or ground state is in some doubt; see the notes after the results.", "values": {"energy_to_exchange_two_nearby_atoms_eV": null}, "structure": {"cell": {"a": 4.999}, "sites": [["In", "4a", 0, 0, 0], ["N", "4c", 0.25, 0.25, 0.25]], "relaxed_in": "r²SCAN", "starting_structure": "a calculated one from the Open Quantum Materials Database"}, "ground_state": {"method": "r²SCAN", "program": "dft", "energy_above_hull_meV_per_atom": 13, "magnetic_order": "none"}, "notes_on_the_results": {"notes": ["Its energy isn't settled. It seems to shift the Fermi level of so small a supercell, which can make its energy far too high. A pair that lies 3.05 eV above the cheapest fails a check. In a supercell of 54 atoms that repeats every 10.6 Å, the calculation gave 8.70 eV for the exchange of In–N (2.16 Å). A lone swap's energy in this crystal may be very different, so nothing here counts as a value.", "The remaining notes are on the crystal's structure and ground state.", "The crystal lies 13 meV per atom above another structure of this formula, a measured one (COD 1010169) in space group P6_3mc.", "The ground state's bands, in r²SCAN, touch or overlap only slightly, and that functional can close a real gap."]}, "run_times": {"this_property": ["The learned potential PET-OMat, relaxations of a supercell with an antisite pair, 2 runs (54 atoms, 1 defect position): 18 to 49 s each on 16 vCPUs (AMD EPYC).", "r²SCAN relaxation in a fixed cell, 5 runs (54 atoms, 3×3×3 k-mesh): from 23 s (4 steps) to 3.7 min (27 steps) on 16 vCPUs (AMD EPYC), summing to 6.7 min.", "r²SCAN single point, 2 runs (2 atoms): 6 s (9×9×9 k-mesh) and 11 s (18×18×18 k-mesh) on 4 vCPUs (AMD EPYC).", "r²SCAN single point, 2 runs (54 atoms, 6×6×6 k-mesh): 73 s to 3.2 min each on 16 vCPUs (AMD EPYC).", "Together these used 3.3 vCPU-hours.", "Its runs, timed or not, include those on the perfect crystal."]}}